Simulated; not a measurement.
{"formula": "KYCu2Sb2", "space_group": "P-3m1", "property": "Mössbauer parameters", "of": {"nucleus": "121Sb"}, "method": {"name": "r²SCAN+rVV10", "program": "our DFT code", "known_error": "In our tests its isomer shifts missed 16 measured ones by 0.5 mm/s on average, and its quadrupole couplings missed 83 measured ones of various elements, three of them Sb's, by 10% in the median."}, "notes": ["The parameters are for atoms at rest. Velocities are for the γ ray of 37.13 keV. The coupling is eQVzz, for the ground level's tabulated quadrupole moment Q of −543 mb (Stone, IAEA, INDC(NDS)-0833, 2021).", "The isomer shift is against InSb, from the density at the nucleus by a straight line that is fitted to the measured shifts of 16 sites. In our tests that line put InSb itself at +0.47 mm/s, and not at zero. How well it ranks similar crystals hasn't been tested.", "Spin–orbit coupling is left out, which can move the gradients at and beside Sb. In our tests it moved some heavy elements' by next to nothing, and Bi's in Bi₂Se₃ by over half."], "values": {"sites": {"Sb": {"isomer_shift_mm_per_s": 1.8, "quadrupole_coupling_mm_per_s": 3.57, "Vzz_1e21_V_per_m2": -8.14, "asymmetry": 0, "Vzz_axis": "along c"}}}, "structure": {"cell": {"a": 4.397, "c": 9.001}, "sites": [["K", "1a", 0, 0, 0], ["Y", "1b", 0, 0, 0.5], ["Cu", "2d", "1/3", "2/3", 0.308], ["Sb", "2d", "1/3", "2/3", 0.7185]], "relaxed_in": "r²SCAN+rVV10", "starting_structure": "a calculated one from the Alexandria database"}, "ground_state": {"method": "r²SCAN+rVV10", "program": "our DFT code", "energy_above_hull_meV_per_atom": 3, "magnetic_order": "none"}, "repeats": [{"of": "a Mössbauer calculation", "report": ["Mössbauer parameters of ¹²¹Sb, by VASP in r²SCAN+rVV10, for the crystal at rest and without moments. Every atom is held where it was in our DFT code's calculation of the quadrupole splitting.", "Sb: quadrupole coupling eQVzz +3.47 mm/s, from Vzz = −7.92 along c and η = 0.", "Vzz is in 10²¹ V/m², and the coupling is for Q = −543 mb.", "Spin–orbit coupling is left out, which can move the gradients at and beside Sb.", "By ABINIT in r²SCAN, with every atom held where it was in our DFT code's calculation, the isomer shift of ¹²¹Sb is +2.01 mm/s at Sb. ABINIT freezes the core electrons, so it has a straight-line calibration of its own, which misses 16 measured sites by 0.62 mm/s on average.", "ABINIT's shift is for our DFT code's structure, and comes from a line of its own, fitted to nearly the same measured crystals. It leaves out the dispersion correction. The number of sites follows from the structure, which the repeat holds, so it isn't checked."]}], "notes_on_the_results": {"notes": ["By Löwdin's projections, Sb's valence shell holds 1.61 s and 4.23 p electrons, of which the p orbital along the axis of Vzz holds 1.51 electrons, and the two across it 1.36 each on average. These counts move charge from anions to cations, so they compare only between sites with like neighbours, and to about 0.03 electron. In our tests an imbalance of under 0.2 electron followed the gradient poorly. In a few test crystals an s electron was worth about −19 mm/s of shift, and a p electron +1."]}, "run_times": {"this_property": ["Our DFT code, r²SCAN+rVV10 single point with electric field gradients, 2 runs (6 atoms): 9 s (1,575 k-points) and 16 s (3,087 k-points) on 16 vCPUs (Intel Xeon).", "Our DFT code, r²SCAN+rVV10 single point (6 atoms, 726 k-points): 31 s on 4 vCPUs (Intel Xeon).", "Together these used 8.7 vCPU-minutes."]}}